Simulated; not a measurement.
{"formula": "Li2Fe(SO4)2", "space_group": "P2_1/c", "property": "relaxed structure and formation energy", "method": {"name": "r²SCAN+U (U = 2.5 eV on Fe)", "program": "dft", "known_error": "On oxides and halides with a U in our tests, it missed measured formation enthalpies by 0.03 eV per atom and volumes by 1% on average. Its competing phases and elements may have used any of our builds. Put on one zero, their energies agreed within 0.13 meV per atom in nine of ten, but about one magnetic run in fifty ended in another state."}, "notes": ["A learned potential took the relaxation's first steps, and DFT finished it. No distortion of lower symmetry was looked for, except any that an order of spins or orbitals brings, so the crystal may be unstable against one.", "The hull is built from a list of measured and predicted phases of these elements, in the same method. Most of those were relaxed by a learned potential and then loosely by DFT, which in a few left the potential's cell as it was.", "The energies of the metals with a U, and of O₂, F₂ and Cl₂, each have a shift that is fitted to measured formation enthalpies.", "A label such as O1 counts that element's sites, in the structure's order.", "The formation energy is relative to bcc Li, Fe's fitted energy, orthorhombic S₈ and O₂'s fitted energy.", "Our list of phases has no other structure of this formula, so none was compared.", "In our tests on oxides, the gap in r²SCAN with a U missed measured ones by 0.5 eV on average, and was about as often too wide as too narrow.", "r²SCAN+U can choose the wrong magnetic order, or give one to a crystal that really has none."], "caution": "Some of these results are doubtful; see the notes after them.", "structure": {"cell": {"a": 5.003, "b": 8.111, "c": 8.898, "beta": 121.82}, "sites": [["Li", "4e", 0.0076, 0.1327, 0.6029], ["Fe", "2a", 0, 0, 0], ["S", "4e", 0.3335, 0.6998, 0.2977], ["O", "4e", 0.1799, 0.5841, 0.1495], ["O", "4e", 0.1947, 0.6318, 0.7403], ["O", "4e", 0.2827, 0.6523, 0.4411], ["O", "4e", 0.3249, 0.205, 0.1329]], "relaxed_in": "r²SCAN+U (U = 2.5 eV on Fe)", "before_relaxation": {"source": "a calculated one from the Materials Project", "space_group": "P2_1/c", "cell": {"a": 5.088, "b": 8.297, "c": 8.975, "beta": 121.91}, "sites": [["Li", "4e", 0.0168, 0.1375, 0.6009], ["Fe", "2a", 0, 0, 0], ["S", "4e", 0.3322, 0.6954, 0.3031], ["O", "4e", 0.182, 0.5822, 0.154], ["O", "4e", 0.2029, 0.6383, 0.7491], ["O", "4e", 0.2779, 0.6485, 0.445], ["O", "4e", 0.3263, 0.1967, 0.123]]}}, "values": {"formation_energy_eV_per_atom": -1.902, "energy_above_hull_meV_per_atom": 2, "band_gap_eV": 3.48, "gap_is_direct": true, "least_direct_gap_eV": 3.48, "density_g_per_cm3": 2.83, "volume_Å3_per_atom": 11.8, "magnetic_order": "antiferromagnetic", "kind_of_order_is_decided_in_this_method": true, "net_moment_μB_per_formula_unit": 0.0, "dimensions_of_bonding": 3, "is_polar": false, "nearest_neighbours_Å": {"S–O": 1.46, "Li–O": 1.91, "Fe–O": 2.11}, "neighbours": {"Li": "5 O at 1.91 to 2.17 Å", "Fe": "6 O (2 at 2.11, 2 at 2.14 and 2 at 2.19 Å) [FeO₆ octahedron, angles 80 to 100°]", "S": "4 O (1 at 1.46, 2 at 1.48 and 1 at 1.49 Å)", "O1": "1 S at 1.46 Å and 2 Li at 1.91 and 1.96 Å", "O2, O3 and O4": "1 S at 1.48 to 1.49 Å, 1 Li at 1.97 to 2.17 Å and 1 Fe at 2.11 to 2.19 Å"}, "shortest_distances_of_other_pairs_Å": {"Li–Li": 2.8, "Li–Fe": 3.11}, "lowest_mixture_of_other_formulas": [{"formula": "Li2SO4", "space_group": "P2_1/c", "share_of_atoms": 0.538, "formation_energy_eV_per_atom": -2.128, "structure_is_from": "the Materials Project"}, {"formula": "FeSO4", "space_group": "Cmcm", "share_of_atoms": 0.462, "formation_energy_eV_per_atom": -1.642, "structure_is_from": "the Materials Project"}], "energy_above_that_mixture_meV_per_atom": 2}, "notes_on_the_results": {"notes": ["Through its 5 O, Li shares edges with 1 Li, 1 Fe and 1 S, and corners with 1 Fe and 3 S. Through its 6 O, Fe shares edges with 2 Li, and corners with 2 Li and 6 S. Through its 4 O, S shares an edge with 1 Li, and corners with 3 Li and 3 Fe.", "The relaxed crystal is itself among the listed phases, one from OQMD.", "Occupations of the d shells' natural orbitals, out of 1 for each spin, with U = 2.5 eV on Fe: Fe, majority 1.00 × 3, 0.99 × 2 and minority 0.99, 0.10, 0.07, 0.03, 0.02.", "The electrons with a U may settle in several states, and this is the lowest that a search found in this cell.", "The band gap is direct, at the zone-boundary point k = (0.5, 0, 0). The conduction bands are as low at Γ, to within 0.01 eV. Here k is in the reciprocal axes of the conventional cell."]}, "run_times": {"relaxation_and_ground_state": ["The learned potential PET-OMat, first guess at the structure, which DFT may not use (26 atoms): 15 s on 4 vCPUs (Intel Xeon).", "r²SCAN+U single point, 9 runs (26 atoms): from 11 s (36 k-points, light settings) to 2.3 min (144 k-points, spin-polarised) on 4 vCPUs, summing to 7.4 min.", "r²SCAN+U single point, 6 runs (spin-polarised, light settings): from 14 s (26 atoms, 36 k-points) to 33 s (52 atoms, 16 k-points) on 16 vCPUs, summing to 2.0 min.", "r²SCAN+U search for the lowest filling of the orbitals, 2 runs (26 atoms, 12 k-points, spin-polarised, light settings): 79 s to 6.4 min each on 4 vCPUs (AMD EPYC).", "r²SCAN+U relaxation (26 atoms, 36 k-points, spin-polarised, 11 steps): 1.8 min on 4 vCPUs (Intel Xeon 6975P-C).", "r²SCAN+U single point with band energies (26 atoms, 144 k-points, bands at 169 k-points, spin-polarised): 52 s on 16 vCPUs (AMD EPYC).", "r²SCAN+U single point with band energies (26 atoms, 144 k-points, bands at 33 k-points, spin-polarised): 73 s on 4 vCPUs (AMD EPYC 9R45).", "Together these used 2.0 vCPU-hours."]}}